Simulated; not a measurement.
{"formula": "YNiIn5", "space_group": "P4/mmm", "property": "relaxed structure and formation energy", "method": {"name": "r²SCAN", "program": "dft", "known_error": "On alloys and other crystals with few anions or none in our tests, it missed measured formation enthalpies by 0.05 eV per atom and volumes by 1.5% on average. Its competing phases and elements may have used any of our builds. Put on one zero, their energies agreed within 0.13 meV per atom in nine of ten, but about one magnetic run in fifty ended in another state."}, "notes": ["A learned potential took the relaxation's first steps, and DFT finished it. No distortion of lower symmetry was looked for, except any that an order of spins or orbitals brings, so the crystal may be unstable against one.", "The hull is built from a list of measured and predicted phases of these elements, in the same method. Most of those were relaxed by a learned potential and then loosely by DFT, which in a few left the potential's cell as it was.", "In our tests the cohesive energies of 22 transition metals missed by 0.4 eV per atom on average, and a compound carries its elements' errors in proportion.", "The states at the Fermi level are averaged over about 0.1 eV.", "A label such as In1 counts that element's sites, in the structure's order.", "The formation energy is relative to hcp Y (ferromagnetic in r²SCAN, unlike the real metal; the moments lower that metal by about 40 meV per Y atom), ferromagnetic fcc Ni and tetragonal In.", "Our list of phases has no other structure of this formula, so none was compared."], "structure": {"cell": {"a": 4.578, "c": 7.441}, "sites": [["Y", "1a", 0, 0, 0], ["Ni", "1b", 0, 0, 0.5], ["In", "1c", 0.5, 0.5, 0], ["In", "4i", 0, 0.5, 0.305]], "relaxed_in": "r²SCAN", "before_relaxation": {"source": "a calculated one from the Alexandria database", "space_group": "P4/mmm", "cell": {"a": 4.642, "c": 7.485}, "sites": [["Y", "1a", 0, 0, 0], ["Ni", "1b", 0, 0, 0.5], ["In", "1c", 0.5, 0.5, 0], ["In", "4i", 0, 0.5, 0.3032]]}}, "values": {"formation_energy_eV_per_atom": -0.385, "energy_above_hull_meV_per_atom": 2, "cohesive_energy_eV_per_atom": 3.35, "band_gap_eV": 0.0, "states_at_fermi_level_per_eV_per_atom": 0.43, "unenhanced_sommerfeld_coefficient_mJ_per_K2_per_mol_of_atoms": 1.03, "density_g_per_cm3": 7.68, "volume_Å3_per_atom": 22.28, "magnetic_order": "none", "dimensions_of_bonding": 3, "is_polar": false, "nearest_neighbours_Å": {"Ni–In": 2.71, "In–In": 2.9, "Y–In": 3.22}, "neighbours": {"Y": "12 In (8 at 3.22 and 4 at 3.24 Å)", "Ni": "8 In at 2.71 Å [cube]", "In1": "8 In at 3.22 Å and 4 Y at 3.24 Å [cuboctahedron]", "In2": "2 Ni at 2.71 Å, 7 In (1 at 2.90, 2 at 3.22 and 4 at 3.24 Å) and 2 Y at 3.22 Å"}, "shortest_distances_of_other_pairs_Å": {"Y–Ni": 3.72}, "lowest_mixture_of_other_formulas": [{"formula": "Y2NiIn8", "space_group": "P4/mmm", "share_of_atoms": 0.786, "formation_energy_eV_per_atom": -0.44, "structure_is_from": "OQMD"}, {"formula": "Ni3In7", "space_group": "Im-3m", "share_of_atoms": 0.143, "formation_energy_eV_per_atom": -0.183, "structure_is_from": "the Materials Project"}, {"formula": "Ni2In3", "space_group": "P-3m1", "share_of_atoms": 0.071, "formation_energy_eV_per_atom": -0.223, "structure_is_from": "the Materials Project"}], "energy_above_that_mixture_meV_per_atom": 2}, "notes_on_the_results": {"notes": ["The relaxed crystal is itself among the listed phases, one built by analogy.", "No lower state came from starting with parallel or opposed spins."]}, "run_times": {"relaxation_and_ground_state": ["The learned potential PET-OMat, first guess at the structure, which DFT may not use (7 atoms): 17 s on 4 vCPUs (AMD EPYC).", "r²SCAN single point, 10 runs: from 7 s (7 atoms, 192 k-points, light settings) to 27 s (14 atoms, 96 k-points, spin-polarised, light settings) on 4 vCPUs (AMD EPYC), summing to 2.4 min.", "r²SCAN relaxation (7 atoms, 256 k-points, 5 steps): 13 s on 4 vCPUs (AMD EPYC).", "r²SCAN single point with band energies (7 atoms, 294 k-points, bands at 157 k-points): 13 s on 4 vCPUs (AMD EPYC).", "Together these used 12 vCPU-minutes."]}}